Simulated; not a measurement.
{"molecule": "GeH2", "what": "The cross section and rate for the ionisation of germylene by electrons, with its polarisability, in the gas", "formula": "H2Ge", "about": "Each species is calculated as one molecule in vacuum, in its lowest form found. Molecules are chosen to fill series, and some have never been made.", "series": ["The ions of MH2, in the gas", "The ions of GeHX, in the gas", "The ions of GeX2, in the gas", "The ions of GeHₙ, in the gas", "The ions of GeH2Meₙ, in the gas", "The ions of GeH₂₋ₙMeₙ, in the gas", "The ions of GeH2Etₙ, in the gas", "The ions of GeH₂₋ₙEtₙ, in the gas", "The ions of GeH₂₋ₙ(vinyl)ₙ, in the gas", "The ions of GeH₂₋ₙ(SiH3)ₙ, in the gas", "The ions of GeH2Fₙ, in the gas", "The ions of GeH₂₋ₙFₙ, in the gas", "The ions of GeH2Clₙ, in the gas", "The ions of GeH₂₋ₙClₙ, in the gas", "The ions of GeH2Brₙ, in the gas", "The ions of GeH₂₋ₙBrₙ, in the gas", "The ions of GeH2Iₙ, in the gas", "The ions of GeH₂₋ₙIₙ, in the gas", "The ions of GeH2(NH2)ₙ, in the gas", "The ions of GeH₂₋ₙ(NH2)ₙ, in the gas", "The ions of GeH2(NMe2)ₙ, in the gas", "The ions of GeH₂₋ₙ(NMe2)ₙ, in the gas", "The ions of GeH2(OH)ₙ, in the gas", "The ions of GeH₂₋ₙ(OH)ₙ, in the gas", "The ions of GeH2(OMe)ₙ, in the gas", "The ions of GeH₂₋ₙ(OMe)ₙ, in the gas"], "method": {"structure": "The lowest form found of the neutral, a singlet, from starts that the learned potential OrbMol-v2 proposed. It was relaxed in ωB97X-D3(BJ), in PySCF.", "cross_section": "The binary-encounter-Bethe (BEB) model of Kim and Rudd (Phys. Rev. A 50, 3954), a formula with no fitted constant, on the binding and kinetic energies of Hartree–Fock orbitals from PySCF 2.15.1. Those are in def2-TZVP. The level with the largest share (96%) of the orbital that ωB97X-D3(BJ)'s ion lacks is moved to ωB97M-V's vertical ionisation energy, as is any that lies above that, and the others keep Hartree–Fock's energies, which are often too deep. The rates depend strongly on those levels, so they're rougher than the peak. It's the total over all the ions that a collision gives, but leaves out excitation followed by autoionisation. Orbitals of like energies are listed together. Atoms beyond Ne have that basis uncontracted, and SBKJC core potentials, after Huo and Kim (Chem. Phys. Lett. 319, 576). Ionisation from those cores is left out.", "on_G₀W₀'s_levels": "The same sum, on ωB97X-D3(BJ)'s orbitals in that basis, with their binding energies from PySCF's G₀W₀ (density-fitted, by analytic continuation), and with no level moved. Each estimates a band of the photoelectron spectrum, without spin–orbit coupling, though beyond about 20 eV a real band often breaks up into satellites. Levels that DFT puts deeper than 40 eV only keep DFT's energies, and are marked so. A level's make-up is Löwdin's, in the free atoms' orbitals.", "dipole_and_polarisability": "ωB97M-V without its VV10 term, in PySCF, with all electrons in x2c-TZVPPall and diffuse functions. The polarisability is the electronic part alone, from the dipole in small static fields."}, "checks_against_measurements": ["On 13 measured peak cross sections of main-group molecules (etchants, CO2 and halides of Si, Ga, Ge and Sn), BEB on Hartree–Fock's levels is off by a mean of 1.54 Å² (20.6%), and it misses the limits that were set beforehand (20% in values, 50% in their differences, and 85% of those with the right sign). Its mean signed error is -9.8%, and its largest is 3.71 Å². Its differences between related molecules are 38% off, and 10 of the 11 that are clearly not zero have the right sign. On those 13, BEB on G₀W₀'s levels is off by 22.7%, and misses the limits too. On 7 more (alcohols, oxides of nitrogen and C2H2), which are too few to judge, the two are off by 12.5% and 20.6%, or 16.1% and 19.5% with a rough value for SiMe4.", "The rates, and the cross sections away from the peak, aren't checked.", "On 240 measured photoelectron bands up to 20 eV, of 50 small closed-shell molecules with no metal (matched in order), G₀W₀ is off by a mean of 0.24 eV (1.6%) and at most 1.0 eV, which passes the limit of 3% that was set beforehand. On 58 measured first bands of closed shells, many with heavy atoms, G₀W₀ is off by a mean of 0.15 eV (1.3%) and at most 0.5 eV, which passes the limit of 3% that was set beforehand. Radicals' aren't checked.", "On 16 measured polarisabilities (of hydrides, halides, three metallocenes and OsO4), ωB97M-V is off by a mean of 0.31 Å³ (3.6%), which passes the limit of 6% that was set beforehand, as do its trends. It had no case like this one, so this counts as unchecked."], "vertical_ionisation_energy_eV": {"ωB97M-V": 9.46, "PBE0-D3(BJ)": 9.42, "r²SCAN-D4": 9.43, "B2GP-PLYP-D3(BJ)": 9.43, "CCSD(T)": 9.56}, "Hartree–Fock_orbitals_[binding_eV,kinetic_eV,electrons]": [[9.2, 11.3, 2, "moved to the ionisation energy"], [11.9, 13.4, 2], [18.6, 8.8, 2]], "BEB_cross_section_Å²": {"10 eV": 0.135, "12 eV": 0.655, "15 eV": 1.68, "20 eV": 2.93, "30 eV": 4.39, "50 eV": 5.03, "70 eV": 4.87, "100 eV": 4.38, "200 eV": 3.1, "500 eV": 1.67, "1000 eV": 0.977}, "its_peak": {"eV": 51, "Å²": 5.04}, "BEB_rate_coefficient_for_Maxwellian_electrons_m³_per_s": {"kT = 2 eV": {"value": 3.1e-16, "with_the_methods'_highest_and_lowest_ionisation_energies": [3e-16, 3.2e-16]}, "kT = 3 eV": {"value": 2.1e-15, "with_the_methods'_highest_and_lowest_ionisation_energies": [2e-15, 2.2e-15]}, "kT = 5 eV": {"value": 1.1e-14, "with_the_methods'_highest_and_lowest_ionisation_energies": [1.1e-14, 1.1e-14]}, "kT = 10 eV": {"value": 4.7e-14, "with_the_methods'_highest_and_lowest_ionisation_energies": [4.6e-14, 4.8e-14]}}, "on_G₀W₀'s_levels": {"G₀W₀_levels_[binding_eV,kinetic_eV,electrons,make-up]": [[9.5, 11.7, 2, "59% Ge 4p, 21% Ge 4s"], [11.7, 13.5, 2, "58% H 1s, 39% Ge 4p"], [17.5, 8.8, 2, "63% Ge 4s, 34% H 1s"]], "BEB_cross_section_Å²": {"10 eV": 0.126, "12 eV": 0.666, "15 eV": 1.7, "20 eV": 3.03, "30 eV": 4.52, "50 eV": 5.17, "70 eV": 4.99, "100 eV": 4.48, "200 eV": 3.18, "500 eV": 1.71, "1000 eV": 0.998}, "its_peak": {"eV": 51, "Å²": 5.17}, "BEB_rate_coefficient_for_Maxwellian_electrons_m³_per_s": {"kT = 2 eV": 3.1e-16, "kT = 3 eV": 2.2e-15, "kT = 5 eV": 1.2e-14, "kT = 10 eV": 4.8e-14}, "agreement": "Its first level, at 9.48 eV, is within 1% of ωB97M-V's vertical ionisation energy. Its peak is 3% above that on Hartree–Fock's levels, and its rate at kT = 3 eV is 1% above theirs."}, "in_ωB97M-V": {"dipole_moment_D": 0.32, "mean_polarisability_Å³": 5.6}, "atoms_in_ωB97X-D3(BJ)_Å": "Ge 0.000 0.000 0.000; H 1.066 0.079 -1.174; H 0.927 -0.984 0.832", "run_times": ["ωB97X-D3(BJ) relaxations of a neutral species, with its vibrations, and its single points in four functionals and with spin–orbit coupling, and its ions at that structure, its Hartree–Fock orbitals and its dipole in small fields, in PySCF (3 atoms): 45 s on 4 vCPUs (AMD EPYC).", "ωB97X-D3(BJ) single points of a neutral and its cation, with the neutral's Hartree–Fock orbitals and G0W0 levels, in PySCF (3 atoms): 10 s on 4 vCPUs (Intel Xeon)."]}